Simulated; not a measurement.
{"formula": "YHBr3", "space_group": "P2/c", "property": "effective masses", "method": {"name": "r²SCAN+rVV10 without spin–orbit coupling or phonons, as the bare bands' conductivity masses, averaged over each edge's carriers at 300 K", "program": "The DFT code and BoltzTraP2 26.3.1", "known_error": "In our tests against HSE06 with spin–orbit coupling, r²SCAN's mean masses were 8% off for the electrons of 12 semiconductors and 13% off for the holes of nine, which were mostly too light."}, "notes": ["The layers lie in the bc plane.", "A carrier's mass is the harmonic mean over directions.", "The distance to the next band is the least at one k-point, among the states within 0.1 eV of the edge.", "The remaining notes are on the crystal's structure and ground state.", "The gap of a halide in r²SCAN+rVV10 is typically 25 to 35% too narrow, by our tests."], "caution": "The crystal's structure or ground state is in some doubt; see the notes after the results.", "values": {"electron_mass_mₑ": 2.7, "electron_masses_by_direction_mₑ": {"along c": 1.2, "along b": 5.1, "normal to the bc plane": 13}, "electron_mass_within_layers_mₑ": 1.9, "electron_density_of_states_mass_mₑ": 4.0, "effective_density_of_conduction_states_at_300_K_per_cm3": 2e+20, "conduction_bottom_at": "Γ", "distance_to_the_next_conduction_band_eV": 0.18, "hole_mass_mₑ": 2.3, "hole_masses_by_direction_mₑ": {"at 8° from a": 0.98, "at 8° from the normal to the ab plane": 4.9, "along b": 12}, "hole_mass_within_layers_mₑ": 6.4, "hole_density_of_states_mass_mₑ": 3.2, "effective_density_of_valence_states_at_300_K_per_cm3": 1.4e+20, "valence_top_at": "Γ", "distance_to_the_next_valence_band_eV": 0.0}, "structure": {"cell": {"a": 7.096, "b": 7.263, "c": 13.247, "beta": 108.93}, "sites": [["Y", "4g", 0.0002, 0.2514, 0.0875], ["H", "4g", 0.0548, 0.2992, 0.7549], ["Br", "4g", 0.2414, 0.0614, -0.0031], ["Br", "4g", 0.2566, 0.4471, 0.5782], ["Br", "4g", 0.2691, 0.2506, 0.2957]], "relaxed_in": "r²SCAN+rVV10", "starting_structure": "a calculated one from the Alexandria database"}, "ground_state": {"method": "r²SCAN+rVV10", "program": "dft", "energy_above_hull_meV_per_atom": 59, "magnetic_order": "none"}, "notes_on_the_results": {"notes": ["The remaining notes are on the crystal's structure and ground state.", "The crystal's relaxation moved far from the starting structure."]}, "run_times": {"this_property": ["r²SCAN+rVV10 single point with band energies, 6 runs (20 atoms, 18 k-points): from 10 s (bands at 32 k-points) to 46 s (bands at 320 k-points) on 16 vCPUs, summing to 2.6 min.", "BoltzTraP2, band interpolation and Boltzmann transport (20 atoms, 15 bands, 556 irreducible k-points): 17 s on 4 vCPUs (AMD EPYC).", "Together these used 43 vCPU-minutes."]}}